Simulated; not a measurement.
{"formula": "Rb2KAg3Bi2", "space_group": "R-3m", "property": "orbital make-up of the electronic states", "method": {"name": "r²SCAN+rVV10, with Löwdin's projections of the states", "program": "our DFT code", "known_error": "In our tests on 61 crystals, our DFT code and VASP agreed within 0.05 eV on a centre and 1 point on a share nine times in ten, but another choice of orbitals often changes a share by 10 to 60% of itself, and typically moves a centre by 0.1 eV, or by 0.3 for an early metal's d and 0.7 for a metal's p."}, "notes": ["Our DFT code projects the states on free atoms' orbitals, made orthogonal by Löwdin's method, and our own script averages over energy, so counts and shares are approximate.", "A shell's centre is the mean energy of the middle 80% of its filled states, over all its element's atoms, and its marks are the means around their 10% and 90% points. Its count includes its share of the bonds, so a formally empty shell has one too.", "The shares of the highest filled and the lowest empty state are means over any states that are degenerate with them. Those within 0.3 eV can differ, since a flatter band nearby can outweigh that state.", "These states are calculated without spin–orbit coupling, which would split Bi 6p and Rb 4p.", "The remaining notes are on the crystal's structure and ground state.", "The gap in r²SCAN+rVV10 is typically 20 to 30% too narrow, by our tests.", "With spin–orbit coupling a gap in r²SCAN+rVV10 is usually too narrow, so it needn't be nearer the real one than the gap without."], "caution": "Some of these results are doubtful; see the notes after them.", "values": {"filled_shells": {"Rb 4p": {"electrons_per_atom": 6.0, "centre_eV": -11.61, "lower_mark_eV": -11.8, "upper_mark_eV": -11.4}, "K 3p": {"electrons_per_atom": 6.0, "centre_eV": -14.89, "lower_mark_eV": -14.9, "upper_mark_eV": -14.8}, "Ag 4d": {"electrons_per_atom": 9.9, "centre_eV": -3.9, "lower_mark_eV": -4.5, "upper_mark_eV": -3.3}, "Bi 6s": {"electrons_per_atom": 1.8, "centre_eV": -9.93, "lower_mark_eV": -10.6, "upper_mark_eV": -7.2}, "Bi 6p": {"electrons_per_atom": 4.3, "centre_eV": -1.04, "lower_mark_eV": -3.7, "upper_mark_eV": -0.2}}, "shares_within_0.3_eV_of_the_valence_band_top_percent": {"Bi 6p": 82, "Ag 4d": 7, "the rest": 10}, "shares_within_0.3_eV_of_the_conduction_band_bottom_percent": {"Bi 6p": 10, "Bi 6s": 5, "Ag 4d": 1, "the rest": 84}, "shares_of_the_highest_filled_state_percent": {"Bi 6p": 89, "Ag 4d": 6, "the rest": 5}, "shares_of_the_lowest_empty_state_percent": {"Bi 6p": 14, "Bi 6s": 6, "the rest": 80}}, "structure": {"cell": {"a": 6.319, "c": 23.05}, "sites": [["Rb", "6c", 0, 0, 0.4162], ["K", "3a", 0, 0, 0], ["Ag", "9d", 0.5, 0, 0.5], ["Bi", "6c", 0, 0, 0.2587]], "relaxed_in": "r²SCAN+rVV10", "starting_structure": "a calculated one from the Open Quantum Materials Database"}, "ground_state": {"method": "r²SCAN+rVV10", "program": "our DFT code", "energy_above_hull_meV_per_atom": 29, "magnetic_order": "none"}, "notes_on_the_results": {"notes": ["Energies are from the valence-band top, and states are counted down to −12 eV, or −17 for Rb 4p, K 3p, Bi 6s and Bi 6p. A shell may have gaps between its marks, so its centre is a mean and needn't be a level. Weight in a distant band can pull a mark far out, and the centre too.", "The highest energy at which Rb 4p holds most of the states is −11.47 eV, and the next band begins 1.05 eV above that. The highest energy at which K 3p holds most of the states is −14.82 eV, and the next band begins 2.95 eV above that.", "The rest of the states lies in shells that aren't named, such as most elements' outer s, or in no orbital, as between the atoms. At the conduction-band bottom it is so large that the named shells are a poor description. Most metals' empty p shells aren't projected on, so their neighbours' counts and shares take in part of that weight."]}, "run_times": {"this_property": ["Our DFT code, r²SCAN+rVV10 single point with density of states (8 atoms, 5×5×5 k-mesh, 11×11×11 k-mesh for the density of states): 23 s on 16 vCPUs (Intel Xeon)."]}}